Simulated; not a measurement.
{"series": "on several surfaces: first AlMe₂Cl monomer binds at X–H and loses Me as CH₄; and in this step H₂O replaces the grafted group's Me with OH, releasing CH₄", "what_changes": "the surface", "about": "These values are gathered from the members' own records, and the series may have further members that aren't given here. A pair of members is compared in the methods that have both. The methods disagree on it if two put it in opposite orders, each by more than any stated margin, and it's otherwise too close to tell if one is within that margin. Signs are counted likewise. A percentage is null where the mean size is within the margin. Agreement between methods doesn't show that they're right.", "quantities": [{"quantity": "the barrier from the lowest earlier minimum on the surface to the saddle, in eV", "methods_and_checks": ["Plane-wave PAW DFT on slabs in VASP 6.6.1, with no zero-point terms. A learned potential proposed the structures, r²SCAN+rVV10 converged them, and any other method is a single point on those. This sort of step missed our check against measurements. Against 4 measured apparent activation energies, of silanes with silica's OH and of water with Al–CH₃, with zero-point terms added, r²SCAN+rVV10 was off by 0.27 eV on average (31% of their mean size), and too low in 2. On the same structures the error was 0.26 eV (30%) in HSE06-D3(BJ), 0.28 eV (33%) in rev-vdW-DF2, 0.48 eV (56%) in RPBE. Of 5 differences over 0.3 eV between those cases, r²SCAN+rVV10 had the right sign in 3, and was off by 0.45 eV (55%) on average. One reference was measured in supercritical CO₂, and one is our slope through two measured rates. No barrier of a metal precursor, or on a nitride, was checked. As a rough test of energies, one molecule's ligand exchanges in r²SCAN+rVV10 released this share of a whole cycle's measured heat, which includes the film's condensation: 72% for Al₂O₃. These checks, and any counts of repeated searches, are from calculations in our DFT code, another code. On our DFT code's structures for 81 cases, VASP's barriers and energies differed from that code's by a mean 0.016 eV in r²SCAN+rVV10 (1.4% of their mean size), by 0.009 eV or less in HSE06-D3(BJ) and RPBE (under 1%), and by 0.031 eV in rev-vdW-DF2 (3%). In the 38 quickest of 64 cases that were repeated whole, r²SCAN+rVV10's values differed by a median 0.013 eV (1%). But three of those searches ended with another path or site, and had values up to fourfold, or 1.5 eV, apart. RPBE has no dispersion term, so can put a state that dispersion binds, as it does a large adsorbed molecule, far too high. The methods' agreement is therefore also counted without it."], "members": [{"member": "amorphous HfO₂ with 6.7 OH per nm²", "note": "Its own record lists a doubt. It counts from the gas bound at another site. It lies at whichever site of one amorphous patch its own search chose, so a difference from another member can be that of their sites.", "r²SCAN+rVV10": 0.92, "HSE06-D3(BJ)": 1.07, "rev-vdW-DF2": 0.95, "RPBE": 1.11}, {"member": "hydroxylated monoclinic HfO₂(001), with 7.6 bridging OH per nm²", "note": "Its own record lists a doubt. It counts from the gas bound at another site.", "r²SCAN+rVV10": 1.06, "HSE06-D3(BJ)": 1.12, "rev-vdW-DF2": 1.05, "RPBE": 1.03}, {"member": "hydroxylated monoclinic ZrO₂(-111), with 4.5 bridging OH per nm²", "note": "Its own record lists a doubt. It counts from the gas bound at another site.", "r²SCAN+rVV10": 1.36, "HSE06-D3(BJ)": 1.46, "rev-vdW-DF2": 1.35, "RPBE": 1.32}, {"member": "hydroxylated monoclinic ZrO₂(001), with 7.5 bridging OH per nm²", "note": "Its own record lists a doubt. It counts from the gas bound at another site.", "r²SCAN+rVV10": 1.09, "HSE06-D3(BJ)": 1.16, "rev-vdW-DF2": 1.05, "RPBE": 0.85}], "agreement": {"margin": 0.03, "all methods but RPBE": {"on_each_member's_sign": {"agree": 4, "disagree": 0}, "on_each_pair's_order": {"agree": 5, "disagree": 0, "too_close_to_tell": 1}}, "all methods": {"on_each_member's_sign": {"agree": 4, "disagree": 0}, "on_each_pair's_order": {"agree": 3, "disagree": 3}}, "HSE06-D3(BJ) against r²SCAN+rVV10": {"on_each_member's_sign": {"agree": 4, "disagree": 0}, "on_each_pair's_order": {"agree": 5, "disagree": 0, "too_close_to_tell": 1}, "mean_difference": 0.095, "mean_absolute_difference_as_percent_of_the_mean_size": 8.6, "mean_absolute_difference_in_changes_between_members_as_percent_of_their_mean_size": 22.2}, "rev-vdW-DF2 against r²SCAN+rVV10": {"on_each_member's_sign": {"agree": 4, "disagree": 0}, "on_each_pair's_order": {"agree": 5, "disagree": 0, "too_close_to_tell": 1}, "mean_difference": -0.0075, "mean_absolute_difference_as_percent_of_the_mean_size": 2.0, "mean_absolute_difference_in_changes_between_members_as_percent_of_their_mean_size": 15.6}, "RPBE against r²SCAN+rVV10": {"on_each_member's_sign": {"agree": 4, "disagree": 0}, "on_each_pair's_order": {"agree": 3, "disagree": 2, "too_close_to_tell": 1}, "mean_difference": -0.03, "mean_absolute_difference_as_percent_of_the_mean_size": 11.3, "mean_absolute_difference_in_changes_between_members_as_percent_of_their_mean_size": 96.3}}}, {"quantity": "the largest rise on the whole way from the reactants to the products, any desorption included, in eV", "methods_and_checks": ["Plane-wave PAW DFT on slabs in VASP 6.6.1, with no zero-point terms. A learned potential proposed the structures, r²SCAN+rVV10 converged them, and any other method is a single point on those. This sort of step missed our check against measurements. Against 4 measured apparent activation energies, of silanes with silica's OH and of water with Al–CH₃, with zero-point terms added, r²SCAN+rVV10 was off by 0.27 eV on average (31% of their mean size), and too low in 2. On the same structures the error was 0.26 eV (30%) in HSE06-D3(BJ), 0.28 eV (33%) in rev-vdW-DF2, 0.48 eV (56%) in RPBE. Of 5 differences over 0.3 eV between those cases, r²SCAN+rVV10 had the right sign in 3, and was off by 0.45 eV (55%) on average. One reference was measured in supercritical CO₂, and one is our slope through two measured rates. No barrier of a metal precursor, or on a nitride, was checked. As a rough test of energies, one molecule's ligand exchanges in r²SCAN+rVV10 released this share of a whole cycle's measured heat, which includes the film's condensation: 72% for Al₂O₃. These checks, and any counts of repeated searches, are from calculations in our DFT code, another code. On our DFT code's structures for 81 cases, VASP's barriers and energies differed from that code's by a mean 0.016 eV in r²SCAN+rVV10 (1.4% of their mean size), by 0.009 eV or less in HSE06-D3(BJ) and RPBE (under 1%), and by 0.031 eV in rev-vdW-DF2 (3%). In the 38 quickest of 64 cases that were repeated whole, r²SCAN+rVV10's values differed by a median 0.013 eV (1%). But three of those searches ended with another path or site, and had values up to fourfold, or 1.5 eV, apart. RPBE has no dispersion term, so can put a state that dispersion binds, as it does a large adsorbed molecule, far too high. The methods' agreement is therefore also counted without it."], "members": [{"member": "amorphous HfO₂ with 6.7 OH per nm²", "note": "Its own record lists a doubt. It counts from the gas bound at another site. It lies at whichever site of one amorphous patch its own search chose, so a difference from another member can be that of their sites.", "r²SCAN+rVV10": 0.92, "HSE06-D3(BJ)": 1.07, "rev-vdW-DF2": 0.95, "RPBE": 1.11}, {"member": "hydroxylated monoclinic HfO₂(001), with 7.6 bridging OH per nm²", "note": "Its own record lists a doubt. It counts from the gas bound at another site.", "r²SCAN+rVV10": 1.06, "HSE06-D3(BJ)": 1.12, "rev-vdW-DF2": 1.05, "RPBE": 1.03}, {"member": "hydroxylated monoclinic ZrO₂(-111), with 4.5 bridging OH per nm²", "note": "Its own record lists a doubt. It counts from the gas bound at another site.", "r²SCAN+rVV10": 1.36, "HSE06-D3(BJ)": 1.46, "rev-vdW-DF2": 1.35, "RPBE": 1.32}, {"member": "hydroxylated monoclinic ZrO₂(001), with 7.5 bridging OH per nm²", "note": "Its own record lists a doubt. It counts from the gas bound at another site.", "r²SCAN+rVV10": 1.09, "HSE06-D3(BJ)": 1.16, "rev-vdW-DF2": 1.05, "RPBE": 0.85}], "agreement": {"margin": 0.03, "all methods but RPBE": {"on_each_member's_sign": {"agree": 4, "disagree": 0}, "on_each_pair's_order": {"agree": 5, "disagree": 0, "too_close_to_tell": 1}}, "all methods": {"on_each_member's_sign": {"agree": 4, "disagree": 0}, "on_each_pair's_order": {"agree": 3, "disagree": 3}}, "HSE06-D3(BJ) against r²SCAN+rVV10": {"on_each_member's_sign": {"agree": 4, "disagree": 0}, "on_each_pair's_order": {"agree": 5, "disagree": 0, "too_close_to_tell": 1}, "mean_difference": 0.095, "mean_absolute_difference_as_percent_of_the_mean_size": 8.6, "mean_absolute_difference_in_changes_between_members_as_percent_of_their_mean_size": 22.2}, "rev-vdW-DF2 against r²SCAN+rVV10": {"on_each_member's_sign": {"agree": 4, "disagree": 0}, "on_each_pair's_order": {"agree": 5, "disagree": 0, "too_close_to_tell": 1}, "mean_difference": -0.0075, "mean_absolute_difference_as_percent_of_the_mean_size": 2.0, "mean_absolute_difference_in_changes_between_members_as_percent_of_their_mean_size": 15.6}, "RPBE against r²SCAN+rVV10": {"on_each_member's_sign": {"agree": 4, "disagree": 0}, "on_each_pair's_order": {"agree": 3, "disagree": 2, "too_close_to_tell": 1}, "mean_difference": -0.03, "mean_absolute_difference_as_percent_of_the_mean_size": 11.3, "mean_absolute_difference_in_changes_between_members_as_percent_of_their_mean_size": 96.3}}}, {"quantity": "the saddle's energy from the gas, in eV", "methods_and_checks": ["Plane-wave PAW DFT on slabs in VASP 6.6.1, with no zero-point terms. A learned potential proposed the structures, r²SCAN+rVV10 converged them, and any other method is a single point on those. This sort of step missed our check against measurements. Against 4 measured apparent activation energies, of silanes with silica's OH and of water with Al–CH₃, with zero-point terms added, r²SCAN+rVV10 was off by 0.27 eV on average (31% of their mean size), and too low in 2. On the same structures the error was 0.26 eV (30%) in HSE06-D3(BJ), 0.28 eV (33%) in rev-vdW-DF2, 0.48 eV (56%) in RPBE. Of 5 differences over 0.3 eV between those cases, r²SCAN+rVV10 had the right sign in 3, and was off by 0.45 eV (55%) on average. One reference was measured in supercritical CO₂, and one is our slope through two measured rates. No barrier of a metal precursor, or on a nitride, was checked. As a rough test of energies, one molecule's ligand exchanges in r²SCAN+rVV10 released this share of a whole cycle's measured heat, which includes the film's condensation: 72% for Al₂O₃. These checks, and any counts of repeated searches, are from calculations in our DFT code, another code. On our DFT code's structures for 81 cases, VASP's barriers and energies differed from that code's by a mean 0.016 eV in r²SCAN+rVV10 (1.4% of their mean size), by 0.009 eV or less in HSE06-D3(BJ) and RPBE (under 1%), and by 0.031 eV in rev-vdW-DF2 (3%). In the 38 quickest of 64 cases that were repeated whole, r²SCAN+rVV10's values differed by a median 0.013 eV (1%). But three of those searches ended with another path or site, and had values up to fourfold, or 1.5 eV, apart. RPBE has no dispersion term, so can put a state that dispersion binds, as it does a large adsorbed molecule, far too high. The methods' agreement is therefore also counted without it."], "members": [{"member": "amorphous HfO₂ with 6.7 OH per nm²", "note": "Its own record lists a doubt. It lies at whichever site of one amorphous patch its own search chose, so a difference from another member can be that of their sites.", "r²SCAN+rVV10": 0.09, "HSE06-D3(BJ)": 0.32, "rev-vdW-DF2": 0.24, "RPBE": 0.97}, {"member": "hydroxylated monoclinic HfO₂(001), with 7.6 bridging OH per nm²", "note": "Its own record lists a doubt.", "r²SCAN+rVV10": -0.1, "HSE06-D3(BJ)": 0.1, "rev-vdW-DF2": 0.06, "RPBE": 0.69}, {"member": "hydroxylated monoclinic ZrO₂(-111), with 4.5 bridging OH per nm²", "note": "Its own record lists a doubt.", "r²SCAN+rVV10": 0.0, "HSE06-D3(BJ)": 0.16, "rev-vdW-DF2": 0.12, "RPBE": 0.65}, {"member": "hydroxylated monoclinic ZrO₂(001), with 7.5 bridging OH per nm²", "note": "Its own record lists a doubt.", "r²SCAN+rVV10": 0.02, "HSE06-D3(BJ)": 0.2, "rev-vdW-DF2": 0.13, "RPBE": 0.53}], "agreement": {"margin": 0.03, "all methods but RPBE": {"on_each_member's_sign": {"agree": 1, "disagree": 1, "too_close_to_tell": 2}, "on_each_pair's_order": {"agree": 5, "disagree": 0, "too_close_to_tell": 1}}, "all methods": {"on_each_member's_sign": {"agree": 1, "disagree": 1, "too_close_to_tell": 2}, "on_each_pair's_order": {"agree": 3, "disagree": 3}}, "HSE06-D3(BJ) against r²SCAN+rVV10": {"on_each_member's_sign": {"agree": 1, "disagree": 1, "too_close_to_tell": 2}, "on_each_pair's_order": {"agree": 5, "disagree": 0, "too_close_to_tell": 1}, "mean_difference": 0.193, "mean_absolute_difference_as_percent_of_the_mean_size": 366.7, "mean_absolute_difference_in_changes_between_members_as_percent_of_their_mean_size": 39.0}, "rev-vdW-DF2 against r²SCAN+rVV10": {"on_each_member's_sign": {"agree": 1, "disagree": 1, "too_close_to_tell": 2}, "on_each_pair's_order": {"agree": 5, "disagree": 0, "too_close_to_tell": 1}, "mean_difference": 0.135, "mean_absolute_difference_as_percent_of_the_mean_size": 257.1, "mean_absolute_difference_in_changes_between_members_as_percent_of_their_mean_size": 30.5}, "RPBE against r²SCAN+rVV10": {"on_each_member's_sign": {"agree": 1, "disagree": 1, "too_close_to_tell": 2}, "on_each_pair's_order": {"agree": 3, "disagree": 2, "too_close_to_tell": 1}, "mean_difference": 0.708, "mean_absolute_difference_as_percent_of_the_mean_size": 1347.6, "mean_absolute_difference_in_changes_between_members_as_percent_of_their_mean_size": 211.9}}}, {"quantity": "the adsorption energy, in eV", "methods_and_checks": ["Plane-wave PAW DFT on slabs in VASP 6.6.1, with no zero-point terms. A learned potential proposed the structures, r²SCAN+rVV10 converged them, and any other method is a single point on those. This sort of step missed our check against measurements. Against 4 measured apparent activation energies, of silanes with silica's OH and of water with Al–CH₃, with zero-point terms added, r²SCAN+rVV10 was off by 0.27 eV on average (31% of their mean size), and too low in 2. On the same structures the error was 0.26 eV (30%) in HSE06-D3(BJ), 0.28 eV (33%) in rev-vdW-DF2, 0.48 eV (56%) in RPBE. Of 5 differences over 0.3 eV between those cases, r²SCAN+rVV10 had the right sign in 3, and was off by 0.45 eV (55%) on average. One reference was measured in supercritical CO₂, and one is our slope through two measured rates. No barrier of a metal precursor, or on a nitride, was checked. As a rough test of energies, one molecule's ligand exchanges in r²SCAN+rVV10 released this share of a whole cycle's measured heat, which includes the film's condensation: 72% for Al₂O₃. These checks, and any counts of repeated searches, are from calculations in our DFT code, another code. On our DFT code's structures for 81 cases, VASP's barriers and energies differed from that code's by a mean 0.016 eV in r²SCAN+rVV10 (1.4% of their mean size), by 0.009 eV or less in HSE06-D3(BJ) and RPBE (under 1%), and by 0.031 eV in rev-vdW-DF2 (3%). In the 38 quickest of 64 cases that were repeated whole, r²SCAN+rVV10's values differed by a median 0.013 eV (1%). But three of those searches ended with another path or site, and had values up to fourfold, or 1.5 eV, apart. RPBE has no dispersion term, so can put a state that dispersion binds, as it does a large adsorbed molecule, far too high. The methods' agreement is therefore also counted without it."], "members": [{"member": "amorphous HfO₂ with 6.7 OH per nm²", "note": "Its own record lists a doubt. It lies at whichever site of one amorphous patch its own search chose, so a difference from another member can be that of their sites.", "r²SCAN+rVV10": -0.84, "HSE06-D3(BJ)": -0.75, "rev-vdW-DF2": -0.71, "RPBE": -0.15}, {"member": "hydroxylated monoclinic HfO₂(001), with 7.6 bridging OH per nm²", "note": "Its own record lists a doubt.", "r²SCAN+rVV10": -1.16, "HSE06-D3(BJ)": -1.02, "rev-vdW-DF2": -0.98, "RPBE": -0.34}, {"member": "hydroxylated monoclinic ZrO₂(-111), with 4.5 bridging OH per nm²", "note": "Its own record lists a doubt.", "r²SCAN+rVV10": -1.36, "HSE06-D3(BJ)": -1.3, "rev-vdW-DF2": -1.24, "RPBE": -0.67}, {"member": "hydroxylated monoclinic ZrO₂(001), with 7.5 bridging OH per nm²", "note": "Its own record lists a doubt.", "r²SCAN+rVV10": -1.06, "HSE06-D3(BJ)": -0.96, "rev-vdW-DF2": -0.91, "RPBE": -0.32}], "agreement": {"margin": 0.03, "all methods but RPBE": {"on_each_member's_sign": {"agree": 4, "disagree": 0}, "on_each_pair's_order": {"agree": 6, "disagree": 0}}, "all methods": {"on_each_member's_sign": {"agree": 4, "disagree": 0}, "on_each_pair's_order": {"agree": 5, "disagree": 0, "too_close_to_tell": 1}}, "HSE06-D3(BJ) against r²SCAN+rVV10": {"on_each_member's_sign": {"agree": 4, "disagree": 0}, "on_each_pair's_order": {"agree": 6, "disagree": 0}, "mean_difference": 0.0975, "mean_absolute_difference_as_percent_of_the_mean_size": 8.8, "mean_absolute_difference_in_changes_between_members_as_percent_of_their_mean_size": 15.1}, "rev-vdW-DF2 against r²SCAN+rVV10": {"on_each_member's_sign": {"agree": 4, "disagree": 0}, "on_each_pair's_order": {"agree": 6, "disagree": 0}, "mean_difference": 0.145, "mean_absolute_difference_as_percent_of_the_mean_size": 13.1, "mean_absolute_difference_in_changes_between_members_as_percent_of_their_mean_size": 12.0}, "RPBE against r²SCAN+rVV10": {"on_each_member's_sign": {"agree": 4, "disagree": 0}, "on_each_pair's_order": {"agree": 5, "disagree": 0, "too_close_to_tell": 1}, "mean_difference": 0.735, "mean_absolute_difference_as_percent_of_the_mean_size": 66.5, "mean_absolute_difference_in_changes_between_members_as_percent_of_their_mean_size": 26.5}}}, {"quantity": "the reaction energy, in eV", "methods_and_checks": ["Plane-wave PAW DFT on slabs in VASP 6.6.1, with no zero-point terms. A learned potential proposed the structures, r²SCAN+rVV10 converged them, and any other method is a single point on those. This sort of step missed our check against measurements. Against 4 measured apparent activation energies, of silanes with silica's OH and of water with Al–CH₃, with zero-point terms added, r²SCAN+rVV10 was off by 0.27 eV on average (31% of their mean size), and too low in 2. On the same structures the error was 0.26 eV (30%) in HSE06-D3(BJ), 0.28 eV (33%) in rev-vdW-DF2, 0.48 eV (56%) in RPBE. Of 5 differences over 0.3 eV between those cases, r²SCAN+rVV10 had the right sign in 3, and was off by 0.45 eV (55%) on average. One reference was measured in supercritical CO₂, and one is our slope through two measured rates. No barrier of a metal precursor, or on a nitride, was checked. As a rough test of energies, one molecule's ligand exchanges in r²SCAN+rVV10 released this share of a whole cycle's measured heat, which includes the film's condensation: 72% for Al₂O₃. These checks, and any counts of repeated searches, are from calculations in our DFT code, another code. On our DFT code's structures for 81 cases, VASP's barriers and energies differed from that code's by a mean 0.016 eV in r²SCAN+rVV10 (1.4% of their mean size), by 0.009 eV or less in HSE06-D3(BJ) and RPBE (under 1%), and by 0.031 eV in rev-vdW-DF2 (3%). In the 38 quickest of 64 cases that were repeated whole, r²SCAN+rVV10's values differed by a median 0.013 eV (1%). But three of those searches ended with another path or site, and had values up to fourfold, or 1.5 eV, apart. RPBE has no dispersion term, so can put a state that dispersion binds, as it does a large adsorbed molecule, far too high. The methods' agreement is therefore also counted without it."], "members": [{"member": "amorphous HfO₂ with 6.7 OH per nm²", "note": "Its own record lists a doubt. It lies at whichever site of one amorphous patch its own search chose, so a difference from another member can be that of their sites.", "r²SCAN+rVV10": -1.85, "HSE06-D3(BJ)": -1.65, "rev-vdW-DF2": -1.68, "RPBE": -1.25}, {"member": "hydroxylated monoclinic HfO₂(001), with 7.6 bridging OH per nm²", "note": "Its own record lists a doubt.", "r²SCAN+rVV10": -2.05, "HSE06-D3(BJ)": -1.88, "rev-vdW-DF2": -1.89, "RPBE": -1.93}, {"member": "hydroxylated monoclinic ZrO₂(-111), with 4.5 bridging OH per nm²", "note": "Its own record lists a doubt.", "r²SCAN+rVV10": -1.82, "HSE06-D3(BJ)": -1.64, "rev-vdW-DF2": -1.68, "RPBE": -1.53}, {"member": "hydroxylated monoclinic ZrO₂(001), with 7.5 bridging OH per nm²", "note": "Its own record lists a doubt.", "r²SCAN+rVV10": -1.99, "HSE06-D3(BJ)": -1.83, "rev-vdW-DF2": -1.84, "RPBE": -1.89}], "agreement": {"margin": 0.03, "all methods but RPBE": {"on_each_member's_sign": {"agree": 4, "disagree": 0}, "on_each_pair's_order": {"agree": 5, "disagree": 0, "too_close_to_tell": 1}}, "all methods": {"on_each_member's_sign": {"agree": 4, "disagree": 0}, "on_each_pair's_order": {"agree": 5, "disagree": 0, "too_close_to_tell": 1}}, "HSE06-D3(BJ) against r²SCAN+rVV10": {"on_each_member's_sign": {"agree": 4, "disagree": 0}, "on_each_pair's_order": {"agree": 5, "disagree": 0, "too_close_to_tell": 1}, "mean_difference": 0.178, "mean_absolute_difference_as_percent_of_the_mean_size": 9.2, "mean_absolute_difference_in_changes_between_members_as_percent_of_their_mean_size": 15.7}, "rev-vdW-DF2 against r²SCAN+rVV10": {"on_each_member's_sign": {"agree": 4, "disagree": 0}, "on_each_pair's_order": {"agree": 5, "disagree": 0, "too_close_to_tell": 1}, "mean_difference": 0.155, "mean_absolute_difference_as_percent_of_the_mean_size": 8.0, "mean_absolute_difference_in_changes_between_members_as_percent_of_their_mean_size": 12.0}, "RPBE against r²SCAN+rVV10": {"on_each_member's_sign": {"agree": 4, "disagree": 0}, "on_each_pair's_order": {"agree": 5, "disagree": 0, "too_close_to_tell": 1}, "mean_difference": 0.278, "mean_absolute_difference_as_percent_of_the_mean_size": 14.4, "mean_absolute_difference_in_changes_between_members_as_percent_of_their_mean_size": 201.2}}}]}